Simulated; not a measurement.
{"film": "phosphosilicate glass with one P to eight Si", "guest": "Ag", "charge": "+1", "method": "Plane-wave PAW DFT in our DFT code, at Γ, in fixed periodic cells with one added atom of the guest. Many starts were proposed by a learned potential, and r²SCAN found every structure here, with a cutoff of 330 eV, coarse grids and a held total spin. Energies are single points at those structures, with a free spin and the program's search for lower electronic states, in r²SCAN, r²SCAN+rVV10 and PBEsol at 570 eV, and in HSE06 and DD-PBE0 at 510 eV. (The cutoffs are smooth, and the program's warnings quote their upper ends, 10% higher.) Another method may prefer another site, spin or path than r²SCAN's. DD-PBE0 is PBE0 with 1/ε∞ of exact exchange, here 0.46. A full shell with a wide gap was tested for a magnetic state only in r²SCAN. There is no spin–orbit coupling, and no thermal or zero-point term. A cell's highest filled and lowest empty Kohn–Sham levels are given where they lie at the guest, shifted for its images, which can put them outside the gap.", "cells": "The film is modelled by 5 periodic cells, with no surface, which were chosen from 12 for a low energy and a wide gap. Each was built from chosen groups, with no dangling bond, by Wooten, Winer and Weaire's bond switching on our own rough springs, at a chosen 2.2 g/cm³, so its chemistry is assumed, and a deposited film has more defects. The learned potential PET-MAD-S 1.6 then relaxed each, with or without a brief anneal, and kept whichever of 50 or more local disturbances lowered it, and r²SCAN+rVV10 relaxed it to zero stress. This record uses 3 of them.", "check_against_measurements": "r²SCAN's barrier of Cu⁺ is twice a tracer's 0.5 eV in a CVD glass with 4% P (Gupta et al., Appl. Phys. Lett., 1992), whose prefactor is too low for a hop in the bulk. In the method's main check, which it missed, singly charged ions' barriers in SiO₂ and As₂Se₃ were about a quarter too low.", "known_errors": "Cells' barriers scatter by a median 21% of their mean. A missed chain leaves a barrier too high, and a missed site too low. Searched twice as hard from another seed, 11 barriers under 2.8 eV moved by a mean of 7% (37% at worst). Higher ones are usually too high: 11 moved by a mean of 12% (39% at worst), mostly downwards. The RPA, at r²SCAN's structures, differed from 113 full shells' barriers by a mean of 4%, and VASP's r²SCAN from 14 barriers by 1%. In cells four times as large, 9 barriers at charge +1 moved by a mean of 1.4%, and 3 other saddles weren't found again. Real films have rarer and deeper traps, and other defects, than a few small cells do.", "film_alone": {"atoms_in_a_cell": {"Si": 32, "P": 4, "O": 74}, "density_g_per_cm3": 2.31, "r²SCAN_permittivity_at_Γ_as_a_median_of_three_cells": {"static": 4.0, "optical": 2.19}, "gap_at_Γ_eV": {"r²SCAN": 6.0, "r²SCAN+rVV10": 5.88, "PBEsol": 5.3, "HSE06": 7.1, "DD-PBE0": 10.04}}, "definitions": "A cell's barrier is the highest top on the lowest chain of hops found that takes the guest from its lowest site to a site at least 10 Å away, and counts from the lowest site. The search, in r²SCAN, pulled the guest from the low sites in many directions, ran elastic bands between some of them, converged the saddles that mattered, and relaxed to both sides of each. The other methods were run only at the first site and r²SCAN's one or two highest tops, so they can miss their own highest. It's that atom's own barrier, with no field and no other defect. The charge is the whole cell's, and the barrier has no correction for its images. The film's strain energy is that of its atoms as they stand, with the guest taken away, over the untouched film. Its lasting change compares the last site with the first, each emptied and relaxed. Two of the film's atoms count as bonded up to 0.33 Å over their covalent radii's sum, unless both are Si, Ge, B or P and they share two or more N, O or C neighbours. A bond is listed as broken or made only if their distance also changes by over 0.5 Å, and a metal's contacts with metals, Si or Ge aren't listed.", "this_charge's_mean_energy_over_the_stablest_at_mid-gap_eV": {"r²SCAN": 0.0, "HSE06": 0.0}, "mean_barrier_eV": {"r²SCAN": 1.11, "r²SCAN+rVV10": 1.13, "PBEsol": 1.0, "HSE06": 1.05, "DD-PBE0": 1.1}, "methods_spread_percent_of_r²SCAN's": 12, "methods_agree_on_the_cells'_order": true, "rates": {"about": "log₁₀ of the rate a second of such a move, from each method's mean barrier, with an assumed prefactor of 10¹³ a second, no field, and the film and the charge unchanged. An error of 0.2 eV is 1.5 powers of ten at 400 °C.", "100 °C": {"r²SCAN": -2.0, "r²SCAN+rVV10": -2.3, "PBEsol": -0.5, "HSE06": -1.2, "DD-PBE0": -1.9, "r²SCAN's_slowest_and_fastest_cells": [-3.8, -0.7]}, "400 °C": {"r²SCAN": 4.7, "r²SCAN+rVV10": 4.5, "PBEsol": 5.5, "HSE06": 5.1, "DD-PBE0": 4.8, "r²SCAN's_slowest_and_fastest_cells": [3.7, 5.4]}}, "by_cell": {"cell 1": {"search": "190 pulls and 8 bands met 20 sites and 9 converged saddles, in 4,493 force calls, of which the last 3,699 gained little or nothing.", "barrier_eV": {"r²SCAN": 1.01, "r²SCAN+rVV10": 1.04, "PBEsol": 0.95, "HSE06": 0.92, "DD-PBE0": 0.97, "RPA on r²SCAN's orbitals, at Γ only, with a screening cutoff of 400 eV": 0.97}, "r²SCAN": {"lowest_site": {"film's_bonds_changed": "none", "neighbours_Å": "O 2.21, O 2.49, O 2.65", "guest's_Bader_charge_e": 0.77, "cell's_moment_μB": 0, "highest_filled_level": {"over_the_film's_valence_edge_eV": -0.53, "share_on_the_guest": 0.71}, "lowest_empty_level": {"over_the_film's_valence_edge_eV": 4.23, "share_on_the_guest": 0.4}, "film's_strain_energy_eV": 0.33, "atoms_within_3.6_Å_of_the_guest_xyz": "O 0.48 2.06 -0.63; O -0.95 -2.14 0.84; O 2.38 -1.11 0.36; O -1.53 -1.88 -1.60; O 1.96 0.82 2.01; O -2.03 -0.22 2.13; Si -1.45 -1.73 2.35; O -0.87 0.12 -3.22; Si -1.52 -2.99 -0.42; Si 3.12 -0.18 1.49; O -3.41 0.63 -0.03; Si -2.99 0.93 1.52; O -2.09 2.29 1.68; P 0.48 3.04 -1.73; Si 3.07 -1.56 -1.05"}, "highest_top": {"distance_from_the_lowest_site_Å": 5.8, "film's_bonds_changed_since_then": "none", "neighbours_Å": "O 2.42, O 2.59, O 2.63, O 2.68", "guest's_Bader_charge_e": 0.78, "cell's_moment_μB": 0, "lowest_empty_level": {"over_the_film's_valence_edge_eV": 3.11, "share_on_the_guest": 0.59}, "film's_strain_energy_eV": 0.37, "atoms_within_3.6_Å_of_the_guest_xyz": "O 0.34 1.92 1.43; O -1.58 -0.80 1.89; O 0.57 2.35 -1.04; O -1.30 -2.33 -0.17; O 1.18 -2.70 0.58; Si -2.44 -1.76 0.88; Si 0.48 3.15 0.37; Si -0.09 -3.45 -0.14; Si -0.70 -1.03 3.23; O 0.10 0.36 3.47; O -3.48 -0.82 0.12; Si 0.03 1.91 3.05"}, "hops": [{"top_eV": 1.01, "neighbours_at_the_top_Å": "O 2.42, O 2.59, O 2.63, O 2.68", "next_site_eV": 0.23, "neighbours_there_Å": "O 2.25, O 2.68", "guest_moves_Å": 8.9, "film's_largest_move_Å": 0.3, "lesser_sites_passed": 1}, {"top_eV": 0.52, "neighbours_at_the_top_Å": "O 2.19, O 2.56, O 2.59", "next_site_eV": 0.47, "neighbours_there_Å": "O 2.23, O 2.45", "guest_moves_Å": 3.3, "film's_largest_move_Å": 0.3}], "film's_bonds_changed_at_the_end": "none", "lasting_change_in_the_film_eV": 0.0}}, "cell 2": {"search": "139 pulls and 13 bands met 35 sites and 11 converged saddles, in 4,127 force calls, of which the last 3,687 gained little or nothing.", "barrier_eV": {"r²SCAN": 1.07, "r²SCAN+rVV10": 1.09, "PBEsol": 1.0, "HSE06": 1.03, "DD-PBE0": 1.06}, "r²SCAN": {"lowest_site": {"film's_bonds_changed": "none", "neighbours_Å": "O 2.22, O 2.47, O 2.58", "guest's_Bader_charge_e": 0.77, "cell's_moment_μB": 0, "highest_filled_level": {"over_the_film's_valence_edge_eV": -0.7, "share_on_the_guest": 0.69}, "lowest_empty_level": {"over_the_film's_valence_edge_eV": 4.19, "share_on_the_guest": 0.45}, "film's_strain_energy_eV": 0.34, "atoms_within_3.6_Å_of_the_guest_xyz": "O 1.36 -1.75 0.14; O 0.33 2.11 1.25; O -2.53 0.05 -0.52; O -1.15 1.74 -1.84; O 2.67 1.16 1.29; Si -2.60 1.00 -1.86; O -2.01 1.43 2.28; Si 1.90 2.56 1.24; P 1.35 -3.07 0.79; Si -1.02 2.67 1.99"}, "highest_top": {"distance_from_the_lowest_site_Å": 3.5, "film's_bonds_changed_since_then": "none", "neighbours_Å": "O 2.31, O 2.40, O 2.49", "guest's_Bader_charge_e": 0.78, "cell's_moment_μB": 0, "lowest_empty_level": {"over_the_film's_valence_edge_eV": 3.32, "share_on_the_guest": 0.58}, "film's_strain_energy_eV": 0.37, "atoms_within_3.6_Å_of_the_guest_xyz": "O -1.84 1.15 -0.78; O -0.18 -2.32 0.59; O 1.61 -1.56 -1.08; Si 0.73 -2.89 -0.66; Si -1.73 2.51 0.20; O -1.56 2.04 1.75; O -0.40 3.22 -0.32; Si -2.11 1.02 -2.40; O -1.99 -0.55 -2.85"}, "hops": [{"top_eV": 1.07, "neighbours_at_the_top_Å": "O 2.31, O 2.40, O 2.49", "next_site_eV": 0.79, "neighbours_there_Å": "O 2.41, O 2.42, O 2.48, O 2.55", "guest_moves_Å": 5.4, "film's_largest_move_Å": 0.2, "lesser_sites_passed": 1}, {"top_eV": 0.97, "neighbours_at_the_top_Å": "O 2.39, O 2.49", "next_site_eV": 0.61, "neighbours_there_Å": "O 2.41, O 2.45, O 2.50, O 2.61", "guest_moves_Å": 4.1, "film's_largest_move_Å": 0.2}, {"top_eV": 0.85, "neighbours_at_the_top_Å": "O 2.32", "next_site_eV": 0.63, "neighbours_there_Å": "O 2.44, O 2.48, O 2.58, O 2.61, O 2.71", "guest_moves_Å": 2.3, "film's_largest_move_Å": 0.2}], "film's_bonds_changed_at_the_end": "none", "lasting_change_in_the_film_eV": 0.0}}, "cell 3": {"search": "186 pulls and 20 bands met 43 sites and 16 converged saddles, in 5,696 force calls, until nothing was left to try.", "barrier_eV": {"r²SCAN": 1.24, "r²SCAN+rVV10": 1.25, "PBEsol": 1.04, "HSE06": 1.18, "DD-PBE0": 1.28}, "r²SCAN": {"lowest_site": {"film's_bonds_changed": {"broken": {"Si–O": 1}, "made": {"Si–O": 1}}, "neighbours_Å": "O 2.26, O 2.35, O 2.44, O 2.62", "guest's_Bader_charge_e": 0.76, "cell's_moment_μB": 0, "highest_filled_level": {"over_the_film's_valence_edge_eV": 0.24, "share_on_the_guest": 0.7}, "film's_strain_energy_eV": 0.36, "atoms_within_3.6_Å_of_the_guest_xyz": "O -1.15 0.55 1.86; O 1.86 0.45 1.36; O -0.51 0.06 -2.38; O 1.51 1.49 -1.54; O -1.53 -2.35 0.29; O 1.15 -2.63 0.14; O -0.32 3.08 0.14; Si 0.60 1.19 -2.85; P -1.11 -0.46 2.92; O 0.26 -1.20 3.06; Si -0.28 -3.40 0.31; P 2.66 1.67 1.51"}, "highest_top": {"distance_from_the_lowest_site_Å": 0.6, "film's_bonds_changed_since_then": "none", "neighbours_Å": "O 2.16, O 2.40, O 2.54, O 2.61, O 2.68", "guest's_Bader_charge_e": 0.76, "cell's_moment_μB": 0, "highest_filled_level": {"over_the_film's_valence_edge_eV": -0.01, "share_on_the_guest": 0.72}, "film's_strain_energy_eV": 1.48, "atoms_within_3.6_Å_of_the_guest_xyz": "O -0.93 0.01 1.95; O -0.15 -0.55 -2.34; O 1.86 0.89 -1.47; O 0.04 2.60 0.28; O 1.75 1.30 1.56; Si 0.97 0.59 -2.81; O -1.15 -2.90 0.31; P -0.82 -1.05 2.97; O -2.52 2.21 -0.15; O 0.59 -1.73 3.04; Si -1.44 3.19 0.53; O 1.55 -3.18 0.19"}, "hops": [{"top_eV": 1.24, "neighbours_at_the_top_Å": "O 2.16, O 2.40, O 2.54, O 2.61, O 2.68", "next_site_eV": 0.35, "neighbours_there_Å": "O 2.14, O 2.26, O 2.70", "guest_moves_Å": 1.1, "film's_largest_move_Å": 2.3}, {"top_eV": 1.12, "neighbours_at_the_top_Å": "O 2.08, O 2.17, O 2.69", "next_site_eV": 0.71, "neighbours_there_Å": "O 2.33, O 2.48, O 2.65, O 2.65", "guest_moves_Å": 4.1, "film's_largest_move_Å": 0.2}, {"top_eV": 1.2, "neighbours_at_the_top_Å": "O 2.25, O 2.45, O 2.57", "next_site_eV": 0.38, "neighbours_there_Å": "O 2.30, O 2.34", "guest_moves_Å": 4.1, "film's_largest_move_Å": 1.1}, {"top_eV": 0.64, "neighbours_at_the_top_Å": "O 2.17, O 2.32, O 2.70", "next_site_eV": 0.39, "neighbours_there_Å": "O 2.21, O 2.33, O 2.70", "guest_moves_Å": 2.4, "film's_largest_move_Å": 1.0}, {"top_eV": 1.2, "neighbours_at_the_top_Å": "O 2.19, O 2.24, O 2.49", "next_site_eV": 0.7, "neighbours_there_Å": "O 2.25, O 2.42, O 2.57, O 2.69, O 2.70", "guest_moves_Å": 3.6, "film's_largest_move_Å": 0.3}], "film's_bonds_changed_at_the_end": {"broken": {"Si–O": 1}, "made": {"Si–O": 1}}, "lasting_change_in_the_film_eV": -0.07}}}, "run_times": ["further relaxations at one charge, in r²SCAN at the searches' cutoff, in our DFT code, 3 runs (111 atoms): 52 to 61 s each on one H100.", "a stretch of the search for hops, in r²SCAN at the searches' cutoff, in our DFT code, 3 runs (111 atoms): 462 to 642 s each on one H100.", "single points in r²SCAN, with the search for lower states, in our DFT code, 8 runs (110 to 111 atoms): 104 to 452 s each on 8 vCPUs (AMD EPYC 9755).", "single points in r²SCAN, then r²SCAN+rVV10, then PBEsol, with the search for lower states, in our DFT code, 8 runs (111 atoms): 97 to 134 s each on 8 vCPUs (AMD EPYC 9755).", "single points in HSE06, then DD-PBE0, with the search for lower states, in our DFT code, 8 runs (111 atoms): 17 to 22 s each on one H100.", "relaxations of the film with the guest taken out, in r²SCAN at the searches' cutoff, in our DFT code, 3 runs (110 atoms): 122 to 147 s each on 4 vCPUs (AMD EPYC 9755).", "single point with r²SCAN, then the RPA, in our DFT code, 2 runs (111 atoms): 47 to 52 s each on one H100.", "bands that could complete a lower chain, in r²SCAN at the searches' cutoff, in our DFT code (111 atoms): 14 s on one H100."]}